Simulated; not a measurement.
{"material": "amorphous B₇₁N₂₉ at 2.458 g/cm³", "nominal_atomic_percent": {"B": 71.0, "N": 29.0}, "how_its_cells_were_made": "Learned potentials (NEPs) cooled 6 melts of about 100 atoms (starting temperature 3600 to 3900 K) at 8.2 to 33 K/ps, at the stated density. Of several coolings of each, the amorphous one of lowest energy was annealed by the learned potential PET-MAD. The amorphous ones were 4 from NEP89. VASP, in r²SCAN+rVV10 without spin, then relaxed each glass's atoms at 0 K. Springs hindered gas molecules from forming while it was hot. The density is an input. So fast a quench leaves far more dangling bonds than a real film has, and the composition may really crystallise or unmix.", "cell": "Number 2 of 4. One cell's values scatter about the glass's.", "atoms_in_the_cell": {"B": 71, "N": 29}, "structure": {"method": "A learned potential's quench, last relaxed in r²SCAN+rVV10 by our DFT code.", "cubic_cell_side_angstrom": 9.256, "positions_angstrom": {"B": [[2.59, 8.75, 1.29], [8.45, 3.73, 4.47], [2.56, 7.11, 6.82], [2.76, 3.59, 2.28], [0.95, 7.86, 6.73], [1.93, 8.3, 8.09], [2.31, 6.63, 8.52], [3.13, 4.08, 7.49], [5.7, 0.84, 1.45], [6.17, 7.52, 3.6], [9.17, 7.51, 0.75], [1.38, 6.28, 6.01], [3.69, 4.82, 3.43], [7.26, 0.85, 5.4], [7.71, 7.24, 2.81], [3.82, 0.49, 3.62], [0.58, 0.99, 5.82], [2.63, 0.9, 2.38], [4.18, 8.22, 0.59], [2.63, 2.14, 5.27], [7.71, 7.48, 4.61], [5.14, 5.95, 8.8], [8.43, 5.72, 2.55], [6.62, 7.8, 0.69], [2.13, 0.16, 3.92], [1.86, 5.23, 1.59], [2.44, 6.45, 2.93], [7.43, 5.76, 5.62], [5.06, 7.46, 6.1], [9.01, 2.14, 2.59], [6.86, 1.93, 3.42], [3.01, 9.23, 8.97], [3.38, 4.74, 0.8], [6.53, 5.93, 2.68], [3.62, 7.77, 8.22], [3.51, 1.62, 7.28], [6.51, 5.36, 1.16], [0.13, 6.23, 7.22], [3.76, 6.51, 0.2], [5.81, 1.69, 7.2], [0.26, 4.49, 2.15], [0.39, 5.9, 1.13], [1.95, 5.39, 7.37], [6.28, 4.38, 4.12], [9.22, 2.92, 0.17], [8.02, 0.2, 1.95], [1.28, 2.55, 7.39], [9.0, 6.69, 3.87], [8.18, 2.2, 7.3], [5.39, 3.32, 1.86], [1.3, 6.2, 4.39], [0.55, 7.51, 8.48], [6.24, 6.96, 5.2], [2.46, 2.46, 0.23], [0.22, 4.91, 3.84], [4.69, 3.22, 4.16], [4.49, 4.74, 6.64], [8.28, 8.83, 5.34], [1.21, 9.18, 2.47], [4.48, 2.39, 9.18], [4.6, 4.75, 4.88], [0.79, 5.83, 8.75], [6.85, 5.87, 7.82], [1.34, 7.71, 3.53], [5.51, 5.91, 4.05], [1.41, 7.48, 1.81], [6.71, 3.16, 9.0], [3.23, 7.23, 1.69], [1.86, 4.82, 3.24], [5.36, 9.07, 3.71], [4.78, 1.09, 5.15]], "N": [[8.05, 2.88, 8.58], [5.66, 2.5, 8.32], [5.56, 8.73, 0.79], [0.19, 8.88, 6.07], [4.63, 1.08, 6.59], [3.86, 2.08, 4.44], [6.9, 1.02, 2.21], [6.1, 0.9, 4.52], [7.91, 8.06, 1.42], [3.96, 7.58, 6.78], [5.5, 5.35, 7.56], [4.95, 2.03, 1.27], [1.18, 2.62, 8.8], [9.18, 3.19, 1.62], [4.12, 4.26, 2.08], [1.69, 1.17, 4.93], [3.44, 3.64, 9.02], [0.18, 2.11, 6.63], [6.37, 4.0, 0.89], [7.96, 5.94, 7.0], [2.47, 2.27, 1.78], [2.61, 2.64, 6.69], [3.35, 1.39, 8.7], [7.09, 1.6, 6.61], [7.34, 4.4, 5.1], [6.55, 6.41, 0.02], [5.91, 3.14, 3.32], [0.02, 0.72, 2.25], [8.26, 2.44, 3.82]]}}, "density": {"method": "It's an input.", "g_per_cm3": 2.46}, "pressure": {"method": "The static pressure at that density, in r²SCAN+rVV10 by our DFT code.", "known_error": "It was within 1.5 GPa of VASP's in 19 films. It depends on the quench, and isn't a prediction of a deposited film's stress.", "gpa": 6.5}, "thermal_conductivity": {"method": "Calculated by the harmonic theory of Allen and Feldman, in r²SCAN+rVV10 without spin, by our plane-wave PAW DFT code. That relaxed the cell's atoms again at its volume, to 0.003 eV/Å, and found its force constants by perturbation theory, at 500 eV and the k-point (¼, ¼, ¼). They were interpolated to 4×4×4 wavevectors. The long-ranged forces of the Born charges are left out in this cell, where the filled and empty levels at that k-point, which may be a defect's, lie within 0.5 eV, and the levels there are smeared by 0.05 eV. A mode's diffusivity sums its couplings to the others by the heat flux, and we gave that sum's delta function a Gaussian's standard deviation of 2.3 meV, which is four spacings of the lower half of the modes. The modes have Bose–Einstein statistics, and the structure is frozen at every temperature. Anharmonicity, the long free paths of sound waves, any electrons' heat and a film's interfaces are left out.", "known_error": "It failed its check, and can read far too low. For 17 films of silicon nitride, silicon and carbon at room temperature, it gave a median 0.7 of the measured value, and 0.4 to 1.0 for eight in ten. It told them apart no better than one constant does. Hydrogenated silicon came out at a third of the measured value, and a bulk diamond-like carbon at under a tenth. Three carbon films read 0.8 to 1.5 at room temperature, and 0.4 to 0.9 at 100 K.", "cautions": ["Some of these results are doubtful; see the notes after them."], "at_300_k_w_per_m_k": 1.65, "along_x_y_and_z_at_300_k_w_per_m_k": [1.83, 1.5, 1.61], "by_temperature_w_per_m_k": {"100 K": 0.454, "150 K": 0.805, "200 K": 1.14, "250 K": 1.42, "300 K": 1.65, "400 K": 1.97, "500 K": 2.18, "600 K": 2.31}, "notes_on_the_results": {"cautions": ["In this cell, halving or doubling the Gaussian changes the value at 100 K by 22%."]}}, "notes_on_the_results": {"remarks": ["2 of the 6 melts ended with crystallites or stacked layers, and are left out."]}, "run_times": ["r²SCAN+rVV10 relaxation, perturbation theory and Allen–Feldman sums in our DFT code (100 atoms): 238 s on 16 vCPUs (AMD EPYC)."]}